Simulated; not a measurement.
{"formula": "Ag2PdGeSe4", "space_group": "I-4", "property": "band gap", "method": {"name": "HSE06, without phonons or spin–orbit coupling", "program": "dft", "known_error": "In our tests HSE06 closed several narrow gaps, of up to 0.3 eV, and an optical one of 0.75 eV. A zero can also be false where the real crystal has a lower symmetry."}, "notes": ["The calculation keeps the crystal's symmetry, so it could miss a gap that needs orbitals or charges to order, or atoms to pair."], "structure": {"cell": {"a": 5.764, "c": 11.741}, "sites": [["Ag", "2a", 0, 0, 0], ["Ag", "2c", 0, 0.5, 0.25], ["Pd", "2b", 0, 0, 0.5], ["Ge", "2d", 0, 0.5, 0.75], ["Se", "8g", 0.2248, 0.2546, 0.6276]], "relaxed_in": "r²SCAN+rVV10", "starting_structure": "a calculated one from the Alexandria database"}, "values": {"band_gap_eV": 0.0}, "ground_state": {"method": "r²SCAN+rVV10", "program": "dft", "energy_above_hull_meV_per_atom": 143, "band_gap_eV": 0.0, "magnetic_order": "none"}, "run_times": {"this_property": ["HSE06 single point with band energies (8 atoms, 75 k-points, bands at 8 k-points): 34 s on 16 vCPUs (AMD EPYC).", "HSE06 single point (8 atoms, 75 k-points): 23 s on 16 vCPUs (AMD EPYC).", "Together these used 15 vCPU-minutes."]}}